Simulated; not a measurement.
{"formula": "CsKRhF6", "space_group": "P312", "property": "magnetocrystalline anisotropy and orbital moments", "method": {"name": "r²SCAN with spin–orbit coupling", "program": "dft", "known_error": "Our tests hardly cover such a crystal, and so don't give its error."}, "notes": ["These values belong to the calculated collinear order, which may well not be the real one, and another order would have others.", "With 4d and 5d ions we have set three insulators against measurements, whose sizes are uncertain by a factor of two or three. For SrRu₂O₆ and NaOsO₃ r²SCAN gave the measured easy axis, but a smaller size, by up to about five times, or fifteen with canting left out. For (NH₄)₂ReF₆, with rubidium standing in for its ammonium, it gave about twice the size that a powder's susceptibility suggests, and the other sign.", "The finest k-mesh has 343 points, with a smearing of 0.05 eV.", "The anisotropy is for 0 K, and includes the dipolar energy.", "The remaining notes are on the crystal's structure and ground state.", "r²SCAN can choose the wrong magnetic order, or give one to a crystal that really has none."], "caution": "Some of these results are doubtful; see the notes after them.", "structure": {"cell": {"a": 6.256, "c": 5.872}, "sites": [["Cs", "1a", 0, 0, 0], ["K", "1d", "1/3", "2/3", 0.5], ["Rh", "1f", "2/3", "1/3", 0.5], ["F", "6l", 0.4157, 0.081, 0.6878]], "relaxed_in": "r²SCAN", "starting_structure": "a calculated one from the Alexandria database"}, "values": {"anisotropy_constant_MJ_per_m3": -4.42, "anisotropy_energy_meV_per_magnetic_atom": -5.5, "easy_plane_at_right_angles_to": "c", "direction_is_clear_of_the_known_error": null, "spin_magnetisation_T": 0.06}, "ground_state": {"method": "r²SCAN", "program": "dft", "energy_above_hull_meV_per_atom": 54, "magnetic_order": "ferromagnetic", "kind_of_order_is_decided_in_this_method": false}, "notes_on_the_results": {"notes": ["These values may be far off, even in sign, since it is an insulator whose Rh has 3 of one spin's d orbitals, and 2 of the other's, over 80% full.", "The anisotropy is from self-consistent runs with spin–orbit coupling, since second variation fails for it. In r²SCAN, without the coupling, the spin moments within atomic spheres are Rh 0.59, F 0.04 μB. Without spin–orbit coupling, and on a rough k-mesh, the gap is about 0.5 eV. With the coupling, the narrowest in the self-consistent runs is 0.45 eV.", "The spins come out lying in the plane at right angles to c. Along c they cost 5.48 meV per magnetic atom more, so K = −4.42 MJ/m³.", "No orbital moments are given, since they come from second variation, which fails for this crystal.", "The anisotropy field 2|K|/M would be 189.5 T, but no field, magnetic hardness or energy product is given as a value where μ₀M is under 0.2 T.", "The remaining notes are on the crystal's structure and ground state.", "The magnetic order is undecided, since the lowest states are too close to rank with confidence.", "The gap depends on the order: in r²SCAN and on the same k-points, another state, with opposed spins and no net moment, has a gap that is 0.07 eV wider.", "Without a U, the gap in r²SCAN of a compound with moments on an open d shell can be several times too narrow.", "The ground state leaves out spin–orbit coupling, which is strong on Rh, and can change or remove the moments, and with them the order and any gap."]}, "run_times": {"this_property": ["r²SCAN single point with force-theorem magnetic anisotropy, stopped by an error (9 atoms, 96 k-points, spin-polarised): 26 s on 16 vCPUs (Intel Xeon).", "r²SCAN single point (9 atoms, 96 k-points, spin-polarised): 41 s on 4 vCPUs (Intel Xeon).", "pymatgen, Ewald sums of magnetic dipoles: 1 s on 4 vCPUs (AMD EPYC).", "r²SCAN+SOC single point, 2 runs (9 atoms, 96 k-points): 1.9 to 3.7 min each on 4 vCPUs (Intel Xeon).", "r²SCAN+SOC single point, 2 runs (9 atoms, 7×7×7 k-mesh): 2.9 to 3.1 min each on 16 vCPUs (Intel Xeon).", "Together these used 2.2 vCPU-hours."]}}